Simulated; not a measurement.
{"formula": "AgSbTe2", "space_group": "P4/mmm", "property": "optical response and colour of a metal", "method": {"name": "r²SCAN+rVV10", "program": "dft", "known_error": "In our tests on 21 metals, its reflectance near 633 nm missed the measured one by 4 percentage points in the median, but by 19 to 28 in copper, TiN and AuAl₂, and in an earlier test by 38 in VN."}, "notes": ["The spectrum is that of independent particles, without local fields or spin–orbit coupling. The free electrons' damping isn't calculated, but taken as 0.1 eV. The transitions between bands are smeared by 0.1 eV, and their lifetimes, which would smooth peaks and dips, are left out.", "A reflectance is a flat surface's at normal incidence, and the colour is that of its mirror reflection in daylight. They and ε are means over polarisations. The film is free-standing and has that mean ε, and the sunlight is AM1.5G. The sphere is far smaller than the wavelength, and a value for a range is a mean over photon energy. The dip is the lowest clear local minimum from 390 to 750 nm, and its place is only rough.", "r²SCAN+rVV10 puts the filled d bands of Ag too high, so any transitions from them begin too low, in a true metal by some tenths of an eV.", "The lowest plasmon is taken as the first energy at which ε₁ rises through zero with an ε₂ under 2, or under 5 if that zero is sharp. The strongest peak of energy loss can lie far higher."], "caution": "The crystal's structure or ground state is in some doubt; see the notes after the results.", "structure": {"cell": {"a": 4.294, "c": 6.012}, "sites": [["Ag", "1a", 0, 0, 0], ["Sb", "1d", 0.5, 0.5, 0.5], ["Te", "1b", 0, 0, 0.5], ["Te", "1c", 0.5, 0.5, 0]], "relaxed_in": "r²SCAN+rVV10", "starting_structure": "a calculated one from the Materials Project"}, "values": {"unscreened_plasma_energy_of_free_electrons_eV": 4.54, "least_unscreened_plasma_energy_over_polarisations_eV": 3.82, "polarisation_of_plasmon_and_onset": "across c", "lowest_plasmon_eV": 6.04, "interband_onset_eV": null, "reflectance_percent": {"450 nm": 62, "550 nm": 81, "633 nm": 84, "650 nm": 85}, "permittivity_at_633_nm": {"ε1": -21, "ε2": 9.7}, "dip_in_reflectance": {"wavelength_nm": 400, "reflectance_percent": 31}, "interband_ε2": {"0.5 eV": 169, "0.75 eV": 101, "1 eV": 66, "1.25 eV": 50, "1.5 eV": 25, "2 eV": 8.7, "3 eV": 4.4, "5 eV": 4.3}, "plasmonic_quality_−ε1/ε2_at_633_nm": 2.2, "colour_CIELAB": {"L*": 92, "a*": -4, "b*": 16, "C*": 16}, "sunlight_absorbed_by_an_opaque_piece_percent": 22, "daylight_through_a_10_nm_film_percent": 38, "width_of_hyperbolic_range_eV": 0.0, "absorption_of_a_small_sphere_in_water_um2_per_um3": {"400 to 700 nm": 29, "700 to 1350 nm": 2.0}, "mean_interband_ε2_from_800_to_2500_nm": 78}, "ground_state": {"method": "r²SCAN+rVV10", "program": "dft", "energy_above_hull_meV_per_atom": 67, "magnetic_order": "none"}, "notes_on_the_results": {"notes": ["The DFT code found the electrons' ground state again for the spectrum, with its own PAW datasets, at the structure that an earlier build had relaxed. The spectrum's ε₁ includes, at each photon energy, the part from the empty bands above those that are summed, and from the atoms' cores where their datasets allow that.", "The free electrons' plasma energy is 4.54 eV (4.9 across c and 3.8 along c). The plasmon is given for light polarised across c, where the crystal conducts best. That polarisation's ε₁ first rises through zero at 3.11 eV, but with an ε₂ of 6.0 that is too damped to count as a plasmon. The lowest zero that is sharp, or has little loss, is the plasmon at 6.04 eV. By axis, the lowest plasmons are: 6.04 eV (a zero at 3.11 eV is too damped) across c and 2.98 eV (a zero at 0.32 eV is too damped) along c.", "Up to 8 eV, the mean ε₂ of the transitions between bands has local peaks of 12 at 3.5 eV and 5.2 at 6.3 eV. For light polarised across c, the ε₂ of the transitions between bands is already over 1 at 0.3 eV, the lowest energy that is looked at, so no onset is given. A clear window, in which it stays under 1 just above the plasmon, is looked for only where the plasmon lies under 5 eV.", "At 633 nm, depending on the polarisation, it reflects 84% across c and 86% along c, a contrast of 3 points by the unrounded values.", "Between 0.5 and 5 eV, a small sphere of it in water absorbs with its most prominent peak at 2.88 eV, where its cross-section for each volume is 68 μm² per μm³ and ε is −4.0 + 4.4i for the polarisation that absorbs most. By 5 eV that cross-section has risen further, to 111. The sphere's plasmon needs ε₁ near −3.5 and a small ε₂.", "From 0.33 eV to 0.66 eV, ε₁ is negative for one polarisation and positive for another, and that is the widest of several such stretches. But to count as hyperbolic it has to be larger in size than ε₂ in both, and no such range is 0.05 eV wide. Within that stretch it comes nearest at 0.54 eV, where ε is −65 + 199i across c and 49 + 152i along c.", "The remaining notes are on the crystal's structure and ground state.", "Another structure of this formula, one from the Materials Project in space group R-3m, lies 57 meV per atom below the crystal."]}, "run_times": {"this_property": ["r²SCAN+rVV10 single point with independent-particle optics (4 atoms, 490 k-points, 32 empty bands, k·p interpolation between 245 of the k-points): 32 s on 16 vCPUs (Intel Xeon)."]}}